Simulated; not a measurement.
{"formula": "SrCl2", "space_group": "Fm-3m", "property": "the elastic constants, and the bulk, shear and Young's moduli", "method": {"name": "small strains, starting from the crystal as relaxed in r²SCAN", "program": "our DFT code", "run_in": "r²SCAN", "as_run": ["Our DFT code strained the relaxed crystal, in r²SCAN."], "in_general": "The cell is strained slightly along each independent direction, its atoms are relaxed, and the elastic constants are read from the stresses, in the ground state's own method and magnetic order. The moduli are Hill's means for a dense polycrystal at 0 K. They say how a perfect crystal gives at first, and nothing of when it yields or breaks. Our DFT code, VASP or ABINIT gives the forces and stresses, and our own scripts fit the constants to them. Outside our DFT code they also relax the atoms, and they correct VASP's stress for its cutoff."}, "notes": ["Our DFT code strained the relaxed crystal, in r²SCAN."], "values": {"bulk_modulus_in_GPa": 38, "shear_modulus_in_GPa": 15, "Young's_modulus_in_GPa": 40}, "structure": {"cell": {"a": 6.995}, "sites": [["Sr", "4a", 0, 0, 0], ["Cl", "8c", 0.25, 0.25, 0.25]], "relaxed_in": "r²SCAN", "starting_structure": "a measured one from the Crystallography Open Database"}, "notes_on_the_results": {"notes": ["Elastic constants in GPa (atoms relaxed under strains of about 1%): C₁₁ = 74.0, C₁₂ = 19.4, C₄₄ = 9.9.", "A polycrystal, by Hill's mean: bulk modulus 37.6 GPa, shear modulus 15.1 GPa, Young's modulus 40.0 GPa, Poisson's ratio 0.32."]}, "run_times": {"this_calculation": ["Our DFT code, r²SCAN relaxation in a fixed cell for the elastic constants, 2 runs (3 atoms, 6×6×6 k-mesh): 5 s (2 steps) and 6 s (3 steps) on 4 vCPUs (Intel Xeon)."]}}